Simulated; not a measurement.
{"formula": "BaIrAgGa2", "space_group": "P4/mmm", "property": "orbital make-up of the electronic states", "method": {"name": "r²SCAN, with Löwdin's projections of the states", "program": "our DFT code", "known_error": "In our tests on 61 crystals, our DFT code and VASP agreed within 0.05 eV on a centre and 1 point on a share nine times in ten, but another choice of orbitals often changes a share by 10 to 60% of itself, and typically moves a centre by 0.1 eV, or by 0.3 for an early metal's d and 0.7 for a metal's p."}, "notes": ["Our DFT code projects the states on free atoms' orbitals, made orthogonal by Löwdin's method, and our own script averages over energy, so counts and shares are approximate.", "A shell's centre is the mean energy of the middle 80% of its filled states, over all its element's atoms, and its marks are the means around their 10% and 90% points. Its count includes its share of the bonds, so a formally empty shell has one too.", "Energies are from the Fermi level, and states are counted down to −12 eV, or −17 for Ba 5p, Ga 4s and Ga 4p. A shell may have gaps between its marks, so its centre is a mean and needn't be a level. Weight in a distant band can pull a mark far out, and the centre too.", "Densities of states are of both spins, and are converged to about 5%, except beside narrow peaks and in dips. Those at the Fermi level are averaged over about 0.1 eV, so beside a steep edge they take in its tail.", "The rest of the states lies in shells that aren't named, such as most elements' outer s, or in no orbital, as between the atoms. Most metals' empty p shells aren't projected on, so their neighbours' counts and shares take in part of that weight.", "The empty d shell of Ba is projected on for the shares, and not for the counts.", "The d shell of Ba is wide enough to take in part of the neighbours' states, so its weight at the Fermi level can be too high.", "These states are calculated without spin–orbit coupling, which would split Ba 5p and Ir 5d."], "structure": {"cell": {"a": 4.754, "c": 5.378}, "sites": [["Ba", "1a", 0, 0, 0], ["Ir", "1d", 0.5, 0.5, 0.5], ["Ag", "1c", 0.5, 0.5, 0], ["Ga", "2e", 0, 0.5, 0.5]], "relaxed_in": "r²SCAN", "starting_structure": "a calculated one from the Alexandria database"}, "values": {"filled_shells": {"Ba 5p": {"electrons_per_atom": 5.9, "centre_eV": -14.5, "lower_mark_eV": -14.6, "upper_mark_eV": -14.3}, "Ir 5d": {"electrons_per_atom": 8.1, "centre_eV": -3.2, "lower_mark_eV": -5.4, "upper_mark_eV": -1.9}, "Ag 4d": {"electrons_per_atom": 9.9, "centre_eV": -4.83, "lower_mark_eV": -5.3, "upper_mark_eV": -3.5}, "Ga 4s": {"electrons_per_atom": 1.4, "centre_eV": -6.55, "lower_mark_eV": -8.5, "upper_mark_eV": -3.2}, "Ga 4p": {"electrons_per_atom": 2.3, "centre_eV": -2.99, "lower_mark_eV": -6.9, "upper_mark_eV": -0.8}}, "states_at_the_fermi_level_per_eV_per_atom": 0.28, "mean_states_per_eV_per_atom_in_ranges_from_the_fermi_level": {"−1.5 to 0 eV": 0.28, "−0.3 to 0 eV": 0.18, "0 to 0.3 eV": 0.37, "0 to 1.5 eV": 0.48}, "shares_at_the_fermi_level_percent": {"Ba 5d": 42, "Ga 4p": 28, "Ir 5d": 20, "Ga 4s": 2, "Ag 4d": 1, "the rest": 8}, "states_at_the_fermi_level_per_eV_per_atom_of_its_element": {"Ba 5d": 0.59, "Ir 5d": 0.28, "Ag 4d": 0.016, "Ga 4s": 0.015, "Ga 4p": 0.2}}, "ground_state": {"method": "r²SCAN", "program": "our DFT code", "energy_above_hull_meV_per_atom": 50, "magnetic_order": "none"}, "notes_on_the_results": {"notes": ["Within 1.5 eV of the Fermi level the density of states, per eV and atom and averaged over about 0.1 eV, is highest (0.76) at the upper end of that range. Within 1.5 eV of the Fermi level it is lowest (0.14) at −0.30 eV."]}, "run_times": {"this_property": ["Our DFT code, r²SCAN single point with density of states, 2 runs (5 atoms, 448 k-points, 2,352-point k-mesh for the density of states): 36 s each on 4 vCPUs (AMD EPYC).", "Of these, the runs added for the analysis of the shells (methods run: r²SCAN) used 2.4 vCPU-minutes.", "Of these, the runs added for the analysis of the Fermi level (methods run: r²SCAN) used 2.4 vCPU-minutes.", "A calculation may also rest on runs that weren't added for it."]}}